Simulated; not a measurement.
{"formula": "Ta2SiTe4", "space_group": "P2_1/c", "property": "spin–orbit splittings at the band edges", "method": {"name": "r²SCAN with spin–orbit coupling", "program": "dft", "known_error": "In our tests on 11 semiconductors with no atom heavier than tellurium, r²SCAN's split-off energies were typically 5% under the measured ones (in Carrier and Wei, arXiv:cond-mat/0403409), while its gaps are usually too narrow, and its spin splittings have had only one test against measurement (Sakano et al., arXiv:1205.3005)."}, "notes": ["The bands, and so the gap, were made self-consistent with spin–orbit coupling, with no atom moved.", "The crystal has an inversion, which with time reversal keeps every level twofold, so no band's spins are split.", "Coordinates of k are in the reciprocal axes of the conventional cell."], "caution": "The crystal's structure or ground state is in some doubt; see the notes after the results.", "values": {"r²SCAN_gap_without_the_coupling_eV": 0.14, "r²SCAN_gap_with_the_coupling_eV": 0.09, "valence_top_at": "Γ", "conduction_bottom_at": "near k = (0, 0.25, 0)", "valence_spin_splitting_meV": 0, "valence_spin_splitting_coefficient_α_eV_Å": 0, "conduction_spin_splitting_meV": 0, "conduction_spin_splitting_coefficient_α_eV_Å": 0}, "structure": {"cell": {"a": 6.342, "b": 7.87, "c": 15.09, "beta": 106.91}, "sites": [["Ta", "4e", 0.1463, 0.036, 0.2498], ["Ta", "4e", 0.3539, 0.7133, 0.2501], ["Si", "4e", 0.25, 0.1254, 0.7503], ["Te", "4e", 0.0644, 0.2364, 0.8808], ["Te", "4e", 0.116, 0.7347, 0.8806], ["Te", "4e", 0.3841, 0.5156, 0.6191], ["Te", "4e", 0.4349, 0.0152, 0.6195]], "relaxed_in": "r²SCAN+rVV10", "starting_structure": "a guess, made by putting other elements into another crystal's structure, and relaxing or resizing it with learned potentials"}, "ground_state": {"method": "r²SCAN+rVV10", "program": "dft", "energy_above_hull_meV_per_atom": 0, "magnetic_order": "none"}, "notes_on_the_results": {"notes": ["Without the coupling, neither edge is a threefold level that lies clear of the other bands, so no split-off energy is given.", "The remaining notes are on the crystal's structure and ground state.", "The ground state's band edges weren't searched for again with spin–orbit coupling, so its gap with that may be too wide.", "In r²SCAN+rVV10, a gap as narrow as this crystal's is often half the real one, or less."]}, "run_times": {"this_property": ["r²SCAN single point (28 atoms, 18 k-points): 28 s on 4 vCPUs (AMD EPYC).", "r²SCAN single point (28 atoms, 60 k-points): 21 s on 16 vCPUs (AMD EPYC).", "r²SCAN single point with band energies, 2 runs (28 atoms, 36 k-points): 21 s (bands at 14 k-points) and 59 s (bands at 92 k-points) on 16 vCPUs (AMD EPYC).", "r²SCAN+SOC single point with band energies (28 atoms, 24 k-points, with a search for the band edges over many further k-points): 49 s on 16 vCPUs (AMD EPYC).", "Together these used 42 vCPU-minutes."]}}